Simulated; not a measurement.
{"formula": "Na2NiInO4", "space_group": "P2/m", "property": "magnetic ground state among collinear orders", "method": {"name": "r²SCAN+U (U = 2.4 eV on Ni)", "program": "dft", "known_error": "On oxides and halides with a U in our tests, it told rightly whether a magnet has a net moment or is an antiferromagnet in 158 of 184, missed measured ordered moments by 0.3 μB on average, and gave an order to 10 of 11 that really have none. Its competing phases and elements may have used any of our builds. Put on one zero, their energies agreed within 0.13 meV per atom in nine of ten, but about one magnetic run in fifty ended in another state."}, "notes": ["The moments are spins alone, and a site's is that within a sphere whose radius is about 0.4 of its atom's shortest bond.", "A label such as O2 counts that element's sites, in the structure's order.", "The polarisation is averaged over about 0.1 eV."], "caution": "Some of these results are doubtful; see the notes after them.", "structure": {"cell": {"a": 5.297, "b": 3.156, "c": 5.609, "beta": 107.86}, "sites": [["Na", "1a", 0, 0, 0], ["Na", "1e", 0.5, 0.5, 0], ["Ni", "1f", 0, 0.5, 0.5], ["In", "1g", 0.5, 0, 0.5], ["O", "2m", 0.2251, 0, 0.7084], ["O", "2n", 0.235, 0.5, 0.2966]], "relaxed_in": "r²SCAN+U (U = 2.4 eV on Ni)", "starting_structure": "a calculated one from the Alexandria database"}, "values": {"magnetic_order": "ferromagnetic", "kind_of_order_is_decided_in_this_method": false, "net_moment_μB_per_formula_unit": 1.0, "magnetisation_T": 0.13, "site_moments_μB": {"Ni": 1.12, "O2": -0.09}, "spin_polarisation_at_fermi_level_percent": 100, "whole_band_gap_of_the_insulating_spin_eV": 2.54, "list_of_orders": [{"order": "parallel spins", "energy_meV_per_magnetic_atom": 0}, {"order": "spins opposed in all of the Ni–Ni pairs at 3.16 Å, all at 5.30 Å and all at 5.61 Å", "energy_meV_per_magnetic_atom": 1.9}, {"order": "spins opposed in none of the Ni–Ni pairs at 3.16 Å, none at 5.30 Å and all at 5.61 Å", "energy_meV_per_magnetic_atom": 2.6}, {"order": "spins opposed in all of the Ni–Ni pairs at 3.16 Å, all at 5.30 Å and none at 5.61 Å", "energy_meV_per_magnetic_atom": 3.7}]}, "ground_state": {"method": "r²SCAN+U", "program": "dft", "energy_above_hull_meV_per_atom": 65}, "notes_on_the_results": {"notes": ["By their coarse meshes of k-points, the list's energies can be several meV off.", "The magnetic order is undecided, since the lowest states are too close to rank with confidence. One of them has opposed spins and no net moment, and the values are for another.", "This is the lowest state found from 11 collinear starts. The list's distances and energies, per Ni, are from rougher runs with fewer k-points, on the structure relaxed from parallel spins. The list leaves out further states, from +7.0 up.", "The electrons with a U may settle in several states, and this is the lowest that a search found in this cell.", "It is a half-metal, with its gap in the minority spin.", "The crystal comes out as a metal with its U, which suits insulators: a U favours moments, and an order of charges or orbitals that would open a gap can be missed."]}}